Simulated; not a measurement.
{"formula": "Ba2AuZn3In4", "space_group": "P-4m2", "property": "orbital make-up of the electronic states", "method": {"name": "r²SCAN, with Löwdin's projections of the states", "program": "our DFT code", "known_error": "In our tests on 61 crystals, our DFT code and VASP agreed within 0.05 eV on a centre and 1 point on a share nine times in ten, but another choice of orbitals often changes a share by 10 to 60% of itself, and typically moves a centre by 0.1 eV, or by 0.3 for an early metal's d and 0.7 for a metal's p."}, "notes": ["Our DFT code projects the states on free atoms' orbitals, made orthogonal by Löwdin's method, and our own script averages over energy, so counts and shares are approximate.", "A shell's centre is the mean energy of the middle 80% of its filled states, over all its element's atoms, and its marks are the means around their 10% and 90% points. Its count includes its share of the bonds, so a formally empty shell has one too.", "In our tests against measurement (in arXiv:1505.05245 and arXiv:2007.11150), r²SCAN put the d states of Zn and Cd 1.6 to 3.2 eV too high.", "Energies are from the Fermi level, and states are counted down to −12 eV, or −17 for Ba 5p, Zn 3d, In 5s and In 5p. A shell may have gaps between its marks, so its centre is a mean and needn't be a level. Weight in a distant band can pull a mark far out, and the centre too.", "Densities of states are of both spins, and are converged to about 5%, except beside narrow peaks and in dips. Those at the Fermi level are averaged over about 0.1 eV, so beside a steep edge they take in its tail.", "The rest of the states lies in shells that aren't named, such as most elements' outer s, or in no orbital, as between the atoms. Most metals' empty p shells aren't projected on, so their neighbours' counts and shares take in part of that weight.", "The empty d shell of Ba is projected on for the shares, and not for the counts.", "The d shell of Ba is wide enough to take in part of the neighbours' states, so its weight at the Fermi level can be too high.", "These states are calculated without spin–orbit coupling, which would split Au 5d, Ba 5p and In 5p."], "structure": {"cell": {"a": 4.767, "c": 11.345}, "sites": [["Ba", "2g", 0, 0.5, 0.2431], ["Au", "1a", 0, 0, 0], ["Zn", "1b", 0.5, 0.5, 0], ["Zn", "2g", 0, 0.5, 0.6341], ["In", "1c", 0.5, 0.5, 0.5], ["In", "1d", 0, 0, 0.5], ["In", "2g", 0, 0.5, 0.8756]], "relaxed_in": "r²SCAN", "starting_structure": "a calculated one from the Alexandria database"}, "values": {"filled_shells": {"Ba 5p": {"electrons_per_atom": 6.0, "centre_eV": -13.65, "lower_mark_eV": -13.7, "upper_mark_eV": -13.2}, "Au 5d": {"electrons_per_atom": 9.7, "centre_eV": -4.6, "lower_mark_eV": -5.4, "upper_mark_eV": -3.6}, "Zn 3d": {"electrons_per_atom": 10.0, "centre_eV": -7.37, "lower_mark_eV": -7.6, "upper_mark_eV": -7.2}, "In 5s": {"electrons_per_atom": 1.5, "centre_eV": -5.35, "lower_mark_eV": -7.9, "upper_mark_eV": -1.8}, "In 5p": {"electrons_per_atom": 2.8, "centre_eV": -2.26, "lower_mark_eV": -6.6, "upper_mark_eV": -0.3}}, "states_at_the_fermi_level_per_eV_per_atom": 0.46, "mean_states_per_eV_per_atom_in_ranges_from_the_fermi_level": {"−1.5 to 0 eV": 0.5, "−0.3 to 0 eV": 0.54, "0 to 0.3 eV": 0.45, "0 to 1.5 eV": 0.33}, "shares_at_the_fermi_level_percent": {"In 5p": 51, "Ba 5d": 28, "In 5s": 5, "Au 5d": 2, "Zn 3d": 1, "the rest": 13}, "states_at_the_fermi_level_per_eV_per_atom_of_its_element": {"Ba 5d": 0.66, "Au 5d": 0.11, "Zn 3d": 0.01, "In 5s": 0.058, "In 5p": 0.59}}, "ground_state": {"method": "r²SCAN", "program": "our DFT code", "energy_above_hull_meV_per_atom": 62, "magnetic_order": "none"}, "notes_on_the_results": {"notes": ["Within 1.5 eV of the Fermi level the density of states, per eV and atom and averaged over about 0.1 eV, is highest (0.65) at −0.80 eV. It stays above half of that from −1.73 to +0.72 eV, which reaches beyond those 1.5 eV. Within 1.5 eV of the Fermi level it is lowest (0.14) at +1.45 eV."]}, "run_times": {"this_property": ["Our DFT code, r²SCAN single point with density of states, 2 runs (10 atoms, 192 k-points, 1,176-point k-mesh for the density of states): 36 to 43 s each on 16 vCPUs (AMD EPYC).", "Of these, the runs added for the analysis of the shells (methods run: r²SCAN) used 11 vCPU-minutes.", "Of these, the runs added for the analysis of the Fermi level (methods run: r²SCAN) used 9.6 vCPU-minutes.", "A calculation may also rest on runs that weren't added for it."]}}